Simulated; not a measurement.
{"formula": "FeW(PO4)2", "space_group": "P2_1/m", "property": "magnetic ordering temperature, exchange couplings and magnons", "method": {"name": "r²SCAN+U (U = 2.5 eV on Fe and 3 eV on W) fit to collinear orders' energies, with a classical Monte Carlo", "program": "The DFT code and UppASD 6.0.2", "known_error": "On oxides and fluorides with a U it was mostly too low, and came within a quarter of the measured ordering temperature for 7 of 9 in our first test but only 1 of 11 in a second, where it gave 0.1 to 2 times the measured one, and it was far too high for a ferromagnetic iodide."}, "notes": ["These values belong to the calculated collinear order, which may well not be the real one, and another order would have others.", "The couplings are from the energies of collinear orders, with the relaxed crystal held. 25 runs were made, in cells of up to 48 atoms. The k-meshes have 16 to 36 points.", "The model leaves out anisotropy, which can hold a collinear order against a small gain.", "The Curie–Weiss temperature is much rougher than an ordering temperature, and can have the wrong sign where couplings compete.", "A coupling's neighbours are the number of such pairs that an atom of its first site has, on average.", "With a U the couplings and magnons may still be too strong. Classical spins order too low, which can hide that in the temperature.", "The values leave out spin–orbit coupling.", "The remaining notes are on the crystal's structure and ground state.", "The gap in r²SCAN+U may be too narrow, but a U on Mo or W can also open a gap in a crystal that is really a metal.", "The magnetic orders were compared without spin–orbit coupling, which is strong on W, and can change which is lowest.", "r²SCAN+U can choose the wrong magnetic order, or give one to a crystal that really has none."], "caution": "Some of these results are doubtful; see the notes after them.", "structure": {"cell": {"a": 4.902, "b": 5.916, "c": 9.954, "beta": 92.96}, "sites": [["Fe", "2e", 0.0671, 0.25, 0.2253], ["W", "2e", 0.4234, 0.25, 0.7203], ["P", "2e", 0.6093, 0.25, 0.4151], ["P", "2e", 0.8638, 0.25, 0.9089], ["O", "2e", 0.1603, 0.25, 0.8732], ["O", "2e", 0.304, 0.25, 0.3924], ["O", "2e", 0.6943, 0.25, 0.5638], ["O", "2e", 0.8385, 0.25, 0.0582], ["O", "4f", 0.2562, 0.5441, 0.6583], ["O", "4f", 0.2992, 0.5519, 0.1642]], "relaxed_in": "r²SCAN+U (U = 2.5 eV on Fe and 3 eV on W)", "starting_structure": "a calculated one from the Materials Project"}, "values": {"neel_temperature_K": null, "mean_field_temperature_K": null, "curie_weiss_temperature_K": -36, "model_keeps_the_order": false, "magnon_bandwidth_meV": null, "mean_spins_with_what_they_induce_μB": {"Fe": 4.0, "W": 2.0}, "chief_couplings": [{"pair": "Fe–W", "distance_Å": 3.87, "neighbours": 2, "spins": "opposed", "J_meV": -4.59}, {"pair": "Fe–W", "distance_Å": 3.89, "neighbours": 2, "spins": "opposed", "J_meV": 1.4}, {"pair": "Fe–W", "distance_Å": 5.14, "neighbours": 1, "spins": "parallel", "J_meV": -0.03}, {"pair": "Fe–W", "distance_Å": 5.41, "neighbours": 1, "spins": "parallel", "J_meV": -0.2}, {"pair": "Fe–W", "distance_Å": 5.8, "neighbours": 1, "spins": "parallel", "J_meV": -0.32}, {"pair": "Fe–W", "distance_Å": 5.99, "neighbours": 1, "spins": "parallel", "J_meV": -0.28}, {"pair": "Fe–Fe", "distance_Å": 4.9, "neighbours": 2, "spins": "parallel", "J_meV": -0.18}, {"pair": "Fe–Fe", "distance_Å": 5.38, "neighbours": 2, "spins": "opposed", "J_meV": -0.5}, {"pair": "Fe–Fe", "distance_Å": 5.92, "neighbours": 2, "spins": "parallel", "J_meV": -0.83}, {"pair": "W–W", "distance_Å": 4.9, "neighbours": 2, "spins": "parallel", "J_meV": -0.21}, {"pair": "W–W", "distance_Å": 5.37, "neighbours": 2, "spins": "opposed", "J_meV": -2.29}, {"pair": "W–W", "distance_Å": 5.92, "neighbours": 2, "spins": "parallel", "J_meV": -0.26}, {"pair": "W–W", "distance_Å": 6.32, "neighbours": 2, "spins": "opposed", "J_meV": -0.07}]}, "ground_state": {"method": "r²SCAN+U", "program": "dft", "energy_above_hull_meV_per_atom": 54, "magnetic_order": "antiferromagnetic"}, "notes_on_the_results": {"notes": ["They are fitted to E = −Σ J e·e over pairs of unit vectors, so a positive J favours parallel spins. There are 16 couplings, out to 7.0 Å, which take in those of longer bonds. Of the couplings, 3 are too small to tell from none, and taken as none. The fit misses the energies by 0.02 meV per spin, where those energies span 14 meV per spin. One of the orders lies 3.4 meV per spin below the calculated order.", "All of one atom's couplings add up to: Fe +4.54, W +9.31 meV. In such a sum each counts as positive where it favours this order. In the model, parallel spins lie 9.2 meV per spin above this order, with the structure held.", "Cooled in UppASD, the model ends in another collinear order, 3.5 meV per spin below this order. That gain is 50.0% of the cooled state's energy. In that state the Fe–W pairs at 3.89 Å that are opposed in this order have a mean cosine of +1.00, and the Fe–W pairs at 5.80 Å that are parallel in this order have a mean cosine of −1.00.", "In a classical Monte Carlo (UppASD) the cooled state orders at 33 K, against 54 K in mean field. Since that state isn't the collinear order that was calculated, neither of its temperatures is given as a value.", "With the same couplings, quantum spins that all had one S would have mean-field and Curie–Weiss temperatures (S + 1)/S times as large as these classical ones. But the model's moments differ in size, and if the real spins do too, no such factor holds.", "The remaining notes are on the crystal's structure and ground state.", "The lowest calculated mixture of competing phases rests on the fitted energy of W, with which that metal's compounds are usually off by 0.1 eV for each of its atoms, and seldom by over 0.3. Alloys and other metal-rich compounds of W are left out in r²SCAN+U, and one of them might lower the mixture."]}, "run_times": {"this_property": ["r²SCAN+U single point, 4 runs (24 atoms, 36 k-points, spin-polarised): 32 to 44 s each on 4 vCPUs (AMD EPYC), summing to 2.5 min.", "r²SCAN+U single point, 21 runs (48 atoms, spin-polarised): from 14 s to 38 s (both of those: 18 k-points) on 16 vCPUs (AMD EPYC), summing to 7.4 min.", "UppASD, classical Heisenberg Monte Carlo temperature scan with the model's ground state (4 spins and 30 couplings per cell, supercells of some thousands of spins): 30 s on 16 vCPUs (Intel Xeon).", "Together these used 2.3 vCPU-hours."]}}